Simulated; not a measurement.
{"formula": "K2NiAs2", "space_group": "Cmcm", "property": "infrared spectrum", "method": {"name": "r²SCAN+rVV10, from the harmonic vibrations at Γ and the Born charges, with the response to a field in r²SCAN", "program": "dft", "known_error": "In our tests of r²SCAN on 200 measured infrared and Raman lines of 41 crystals, half of the frequencies were within 1.6% and nine in ten within 7%, soft ones worst, but no intensity was compared with a measurement."}, "notes": ["By symmetry, the optical modes are 4Ag + 4B1g + B2g + 3B3g, seen in Raman spectra alone; 4B1u + 5B2u + 4B3u, seen in infrared spectra alone; and 2Au, seen in neither.", "Only a few kinds of bond are examined in naming a mode's motion, so it may also stretch others.", "The lines are at their harmonic, transverse frequencies. Stability away from Γ wasn't calculated. Intensities are areas, averaged over directions and for a mole of the formula as it's written. A relative one has the largest as 100, and is null where symmetry forbids the line. Brackets give the direction of the field that is absorbed. Only the main shares of the kinetic energy are given."], "caution": "Some of these results are doubtful; see the notes after them.", "values": {"infrared_active_lines": 13, "strongest_line_cm-1": 100, "its_intensity_km_per_mol": 71.5, "total_intensity_km_per_mol": 472, "highest_polar_longitudinal_frequency_cm-1": 337, "lines": [{"frequency_cm-1": 57, "symmetry": "B1g", "relative_intensity": null, "raman_active": true, "kinetic_energy": "As 99%"}, {"frequency_cm-1": 64, "symmetry": "B3u (∥ a)", "relative_intensity": 10, "raman_active": false, "kinetic_energy": "As 64%, Ni 26%"}, {"frequency_cm-1": 73, "symmetry": "Au", "relative_intensity": null, "raman_active": false, "kinetic_energy": "Ni 55%, As 45%"}, {"frequency_cm-1": 85, "symmetry": "B1g", "relative_intensity": null, "raman_active": true, "kinetic_energy": "K 100%"}, {"frequency_cm-1": 94, "symmetry": "B2u (∥ b)", "relative_intensity": 51, "raman_active": false, "kinetic_energy": "K 85%"}, {"frequency_cm-1": 98, "symmetry": "B1u (∥ c)", "relative_intensity": 51, "raman_active": false, "kinetic_energy": "K 90%"}, {"frequency_cm-1": 100, "symmetry": "B3u (∥ a)", "relative_intensity": 100, "raman_active": false, "kinetic_energy": "K 70%, As 26%"}, {"frequency_cm-1": 101, "symmetry": "Ag", "relative_intensity": null, "raman_active": true, "kinetic_energy": "K 93%"}, {"frequency_cm-1": 110, "symmetry": "B3g", "relative_intensity": null, "raman_active": true, "kinetic_energy": "K 99%"}, {"frequency_cm-1": 117, "symmetry": "B1u (∥ c)", "relative_intensity": 25, "raman_active": false, "kinetic_energy": "Ni 65%, As 19%, K 16%"}, {"frequency_cm-1": 118, "symmetry": "B3g", "relative_intensity": null, "raman_active": true, "kinetic_energy": "K 71%, As 29%"}, {"frequency_cm-1": 126, "symmetry": "B3u (∥ a)", "relative_intensity": 65, "raman_active": false, "kinetic_energy": "K 90%"}, {"frequency_cm-1": 128, "symmetry": "B2u (∥ b)", "relative_intensity": 38, "raman_active": false, "kinetic_energy": "Ni 48%, K 28%, As 24%"}, {"frequency_cm-1": 131, "symmetry": "B1g", "relative_intensity": null, "raman_active": true, "kinetic_energy": "K 89%"}, {"frequency_cm-1": 132, "symmetry": "B1u (∥ c)", "relative_intensity": 68, "raman_active": false, "kinetic_energy": "K 66%, Ni 32%"}, {"frequency_cm-1": 134, "symmetry": "Ag", "relative_intensity": null, "raman_active": true, "kinetic_energy": "K 77%, As 23%"}, {"frequency_cm-1": 143, "symmetry": "B2g", "relative_intensity": null, "raman_active": true, "kinetic_energy": "As 100%"}, {"frequency_cm-1": 149, "symmetry": "Ag", "relative_intensity": null, "raman_active": true, "kinetic_energy": "As 71%, K 29%"}, {"frequency_cm-1": 157, "symmetry": "B2u (∥ b)", "relative_intensity": 68, "raman_active": false, "kinetic_energy": "K 58%, Ni 41%"}, {"frequency_cm-1": 169, "symmetry": "B3g", "relative_intensity": null, "raman_active": true, "kinetic_energy": "As 70%, K 30%"}, {"frequency_cm-1": 175, "symmetry": "Au", "relative_intensity": null, "raman_active": false, "kinetic_energy": "As 55%, Ni 45%", "motion": "stretches Ni–As"}, {"frequency_cm-1": 177, "symmetry": "B1g", "relative_intensity": null, "raman_active": true, "kinetic_energy": "As 91%", "motion": "stretches Ni–As"}, {"frequency_cm-1": 179, "symmetry": "B3u (∥ a)", "relative_intensity": 100, "raman_active": false, "kinetic_energy": "As 50%, Ni 48%", "motion": "stretches Ni–As"}, {"frequency_cm-1": 217, "symmetry": "B2u (∥ b)", "relative_intensity": 29, "raman_active": false, "kinetic_energy": "As 76%, Ni 24%", "motion": "stretches As–As"}, {"frequency_cm-1": 287, "symmetry": "Ag", "relative_intensity": null, "raman_active": true, "kinetic_energy": "As 99%", "motion": "stretches As–As"}, {"frequency_cm-1": 296, "symmetry": "B1u (∥ c)", "relative_intensity": 14, "raman_active": false, "kinetic_energy": "Ni 80%, As 19%", "motion": "stretches Ni–As"}, {"frequency_cm-1": 334, "symmetry": "B2u (∥ b)", "relative_intensity": 40, "raman_active": false, "kinetic_energy": "Ni 60%, As 40%", "motion": "stretches Ni–As"}]}, "structure": {"cell": {"a": 6.54, "b": 13.788, "c": 5.689}, "sites": [["K", "4c", 0, 0.2073, 0.25], ["K", "4c", 0, 0.5914, 0.25], ["Ni", "4a", 0, 0, 0], ["As", "8g", 0.185, 0.8978, 0.25]], "relaxed_in": "r²SCAN+rVV10", "starting_structure": "a measured one from the Crystallography Open Database"}, "ground_state": {"method": "r²SCAN+rVV10", "program": "dft", "energy_above_hull_meV_per_atom": 0, "magnetic_order": "none"}, "notes_on_the_results": {"notes": ["The second strongest line, at 179 cm⁻¹, is 100% as strong as the strongest, so a small error could make them change places.", "The Born charges, as means over directions and each element's atoms, are 1.23 for K, −0.22 for Ni and −1.12 for As. A line's dipole needn't follow from the mean Born charges, since their principal values run from 0.80 to 1.69 for K, from −1.22 to 0.97 for Ni and from −2.50 to −0.25 for As.", "The remaining notes are on the crystal's structure and ground state.", "In r²SCAN+rVV10, a gap as narrow as this crystal's is often half the real one, or less."]}, "run_times": {"this_property": ["r²SCAN+rVV10 finite-difference Γ-point phonons with their ground state (10 atoms, 160 k-points): 54 s on 16 vCPUs (AMD EPYC).", "r²SCAN DFPT permittivity and Born charges with their ground state (10 atoms, 160 k-points, further k-points of its own for the field's response): 71 s on 16 vCPUs (AMD EPYC).", "Together these used 33 vCPU-minutes."]}}